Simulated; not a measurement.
{"formula": "Cs2InTiI6", "space_group": "C2/m", "property": "altermagnetism and spin splitting", "method": {"name": "r²SCAN+U+rVV10 (U = 1.4 eV on Ti)", "program": "dft", "known_error": "Its classing of a given order agreed with a second analysis for all 137 antiferromagnets in our tests, so it is as sure as the calculated order and structure."}, "notes": ["In the calculated order, spins are parallel out to 8.40 Å, and opposed in all of the Ti–Ti pairs at 8.43 Å and in half at 8.57 Å. The real crystal's pattern can be another.", "The values leave out spin–orbit coupling.", "The remaining notes are on the crystal's structure and ground state.", "The crystal's structure is within 0.1 Å of space group I4/m.", "In our tests on five chlorides and bromides, the gap in r²SCAN with a U was up to 1.5 eV too narrow.", "r²SCAN+U+rVV10 can choose the wrong magnetic order, or give one to a crystal that really has none.", "A U can give moments to a compound with one d electron that really has none, as it does the metal SrVO₃, and VO₂, whose ions really pair.", "With a U, an order of the d orbitals can distort a crystal far more than it really does."], "values": {"is_altermagnet": false, "largest_spin_moment_within_a_sphere_μB": 1.0}, "structure": {"cell": {"a": 11.883, "b": 12.339, "c": 8.4, "beta": 134.82}, "sites": [["Cs", "4g", 0, 0.2501, 0], ["In", "2c", 0, 0, 0.5], ["Ti", "2d", 0, 0.5, 0.5], ["I", "4h", 0, 0.2671, 0.5], ["I", "4i", 0.219, 0, 0.4014], ["I", "4i", 0.3162, 0, 0.0356]], "relaxed_in": "r²SCAN+U+rVV10 (U = 1.4 eV on Ti)", "starting_structure": "a calculated one from the Open Quantum Materials Database"}, "ground_state": {"method": "r²SCAN+U+rVV10", "program": "dft", "energy_above_hull_meV_per_atom": 38, "magnetic_order": "antiferromagnetic"}, "notes_on_the_results": {"notes": ["It isn't an altermagnet, since a translation takes one spin's atoms to the other's, which makes the two spins' bands the same at every k-point. None of the orders that were searched is one.", "The remaining notes are on the crystal's structure and ground state.", "The crystal's relaxation began in space group Fm-3m with 10 atoms in the primitive cell, and didn't keep that symmetry."]}}